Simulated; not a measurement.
{"formula": "MgTiN2", "space_group": "Pnma", "property": "infrared spectrum", "method": {"name": "r²SCAN, from the harmonic vibrations at Γ and the Born charges", "program": "dft", "known_error": "In our tests of r²SCAN on 200 measured infrared and Raman lines of 41 crystals, half of the frequencies were within 1.6% and nine in ten within 7%, soft ones worst, but no intensity was compared with a measurement."}, "notes": ["By symmetry, the optical modes are 8Ag + 4B1g + 8B2g + 4B3g, seen in Raman spectra alone; 7B1u + 3B2u + 7B3u, seen in infrared spectra alone; and 4Au, seen in neither.", "Only a few kinds of bond are examined in naming a mode's motion, so it may also stretch others.", "The lines are at their harmonic, transverse frequencies. Stability away from Γ wasn't calculated. Intensities are areas, averaged over directions and for a mole of the formula as it's written. A relative one has the largest as 100, and is null where symmetry forbids the line. Brackets give the direction of the field that is absorbed. Only the main shares of the kinetic energy are given."], "values": {"infrared_active_lines": 17, "strongest_line_cm-1": 118, "its_intensity_km_per_mol": 2474, "total_intensity_km_per_mol": 7562, "highest_polar_longitudinal_frequency_cm-1": 825, "lines": [{"frequency_cm-1": 118, "symmetry": "B2u (∥ b)", "relative_intensity": 100, "raman_active": false, "kinetic_energy": "N 51%, Ti 45%", "motion": "stretches Ti–N"}, {"frequency_cm-1": 132, "symmetry": "B3u (∥ a)", "relative_intensity": 0, "raman_active": false, "kinetic_energy": "Ti 40%, N 31%, Mg 29%"}, {"frequency_cm-1": 140, "symmetry": "Au", "relative_intensity": null, "raman_active": false, "kinetic_energy": "Ti 98%", "motion": "stretches Ti–N"}, {"frequency_cm-1": 178, "symmetry": "B1g", "relative_intensity": null, "raman_active": true, "kinetic_energy": "Ti 91%", "motion": "stretches Ti–N"}, {"frequency_cm-1": 186, "symmetry": "B1u (∥ c)", "relative_intensity": 1, "raman_active": false, "kinetic_energy": "Mg 36%, Ti 35%, N 29%"}, {"frequency_cm-1": 190, "symmetry": "Ag", "relative_intensity": null, "raman_active": true, "kinetic_energy": "Mg 34%, Ti 33%, N 33%"}, {"frequency_cm-1": 193, "symmetry": "B3g", "relative_intensity": null, "raman_active": true, "kinetic_energy": "Ti 94%", "motion": "stretches Ti–N"}, {"frequency_cm-1": 269, "symmetry": "Ag", "relative_intensity": null, "raman_active": true, "kinetic_energy": "Ti 55%, Mg 29%, N 16%"}, {"frequency_cm-1": 289, "symmetry": "Au", "relative_intensity": null, "raman_active": false, "kinetic_energy": "Mg 82%, N 18%"}, {"frequency_cm-1": 303, "symmetry": "B2g", "relative_intensity": null, "raman_active": true, "kinetic_energy": "Ti 49%, Mg 37%"}, {"frequency_cm-1": 315, "symmetry": "B2g", "relative_intensity": null, "raman_active": true, "kinetic_energy": "Mg 45%, Ti 33%, N 21%"}, {"frequency_cm-1": 318, "symmetry": "B3u (∥ a)", "relative_intensity": 0, "raman_active": false, "kinetic_energy": "Mg 66%, Ti 25%"}, {"frequency_cm-1": 337, "symmetry": "B1g", "relative_intensity": null, "raman_active": true, "kinetic_energy": "Mg 58%, N 42%"}, {"frequency_cm-1": 338, "symmetry": "B2g", "relative_intensity": null, "raman_active": true, "kinetic_energy": "Mg 93%"}, {"frequency_cm-1": 342, "symmetry": "Ag", "relative_intensity": null, "raman_active": true, "kinetic_energy": "Mg 85%"}, {"frequency_cm-1": 350, "symmetry": "Au", "relative_intensity": null, "raman_active": false, "kinetic_energy": "N 98%", "motion": "stretches Ti–N"}, {"frequency_cm-1": 362, "symmetry": "B1u (∥ c)", "relative_intensity": 0, "raman_active": false, "kinetic_energy": "Mg 71%, Ti 21%"}, {"frequency_cm-1": 367, "symmetry": "B3u (∥ a)", "relative_intensity": 0, "raman_active": false, "kinetic_energy": "Mg 51%, Ti 42%"}, {"frequency_cm-1": 369, "symmetry": "B3g", "relative_intensity": null, "raman_active": true, "kinetic_energy": "Mg 87%"}, {"frequency_cm-1": 381, "symmetry": "B2u (∥ b)", "relative_intensity": 27, "raman_active": false, "kinetic_energy": "Mg 62%, N 31%"}, {"frequency_cm-1": 393, "symmetry": "Ag", "relative_intensity": null, "raman_active": true, "kinetic_energy": "Ti 64%, N 18%, Mg 17%"}, {"frequency_cm-1": 397, "symmetry": "B1u (∥ c)", "relative_intensity": 0, "raman_active": false, "kinetic_energy": "Mg 57%, Ti 34%"}, {"frequency_cm-1": 412, "symmetry": "B2g", "relative_intensity": null, "raman_active": true, "kinetic_energy": "Ti 83%"}, {"frequency_cm-1": 436, "symmetry": "Ag", "relative_intensity": null, "raman_active": true, "kinetic_energy": "N 57%, Mg 32%"}, {"frequency_cm-1": 449, "symmetry": "B1u (∥ c)", "relative_intensity": 15, "raman_active": false, "kinetic_energy": "N 74%, Ti 17%", "motion": "stretches Ti–N"}, {"frequency_cm-1": 454, "symmetry": "B3u (∥ a)", "relative_intensity": 0, "raman_active": false, "kinetic_energy": "N 73%, Mg 18%"}, {"frequency_cm-1": 489, "symmetry": "B1g", "relative_intensity": null, "raman_active": true, "kinetic_energy": "N 57%, Mg 36%"}, {"frequency_cm-1": 496, "symmetry": "B2g", "relative_intensity": null, "raman_active": true, "kinetic_energy": "N 87%"}, {"frequency_cm-1": 530, "symmetry": "B3g", "relative_intensity": null, "raman_active": true, "kinetic_energy": "N 94%", "motion": "stretches Ti–N"}, {"frequency_cm-1": 540, "symmetry": "Au", "relative_intensity": null, "raman_active": false, "kinetic_energy": "N 82%, Mg 18%"}, {"frequency_cm-1": 540, "symmetry": "B1u (∥ c)", "relative_intensity": 28, "raman_active": false, "kinetic_energy": "N 88%"}, {"frequency_cm-1": 542, "symmetry": "B3u (∥ a)", "relative_intensity": 64, "raman_active": false, "kinetic_energy": "N 74%, Ti 16%", "motion": "stretches Ti–N"}, {"frequency_cm-1": 561, "symmetry": "B2u (∥ b)", "relative_intensity": 1, "raman_active": false, "kinetic_energy": "N 90%"}, {"frequency_cm-1": 563, "symmetry": "B3g", "relative_intensity": null, "raman_active": true, "kinetic_energy": "N 87%"}, {"frequency_cm-1": 564, "symmetry": "Ag", "relative_intensity": null, "raman_active": true, "kinetic_energy": "N 87%", "motion": "stretches Ti–N"}, {"frequency_cm-1": 573, "symmetry": "Ag", "relative_intensity": null, "raman_active": true, "kinetic_energy": "N 88%", "motion": "stretches Ti–N"}, {"frequency_cm-1": 574, "symmetry": "B3u (∥ a)", "relative_intensity": 17, "raman_active": false, "kinetic_energy": "N 98%", "motion": "stretches Ti–N"}, {"frequency_cm-1": 582, "symmetry": "B1u (∥ c)", "relative_intensity": 44, "raman_active": false, "kinetic_energy": "N 68%, Ti 31%", "motion": "stretches Ti–N"}, {"frequency_cm-1": 615, "symmetry": "B1g", "relative_intensity": null, "raman_active": true, "kinetic_energy": "N 96%"}, {"frequency_cm-1": 615, "symmetry": "B2g", "relative_intensity": null, "raman_active": true, "kinetic_energy": "N 80%, Ti 19%", "motion": "stretches Ti–N"}, {"frequency_cm-1": 645, "symmetry": "B2g", "relative_intensity": null, "raman_active": true, "kinetic_energy": "N 94%", "motion": "stretches Ti–N"}, {"frequency_cm-1": 657, "symmetry": "Ag", "relative_intensity": null, "raman_active": true, "kinetic_energy": "N 98%", "motion": "stretches Ti–N"}, {"frequency_cm-1": 747, "symmetry": "B3u (∥ a)", "relative_intensity": 5, "raman_active": false, "kinetic_energy": "N 80%, Ti 19%", "motion": "stretches Ti–N"}, {"frequency_cm-1": 753, "symmetry": "B1u (∥ c)", "relative_intensity": 0, "raman_active": false, "kinetic_energy": "N 97%", "motion": "stretches Ti–N"}, {"frequency_cm-1": 756, "symmetry": "B2g", "relative_intensity": null, "raman_active": true, "kinetic_energy": "N 89%", "motion": "stretches Ti–N"}]}, "structure": {"cell": {"a": 6.073, "b": 4.258, "c": 7.077}, "sites": [["Mg", "4c", 0.0839, 0.25, 0.1198], ["Ti", "4c", 0.0772, 0.25, 0.6282], ["N", "4c", 0.4031, 0.25, 0.64], ["N", "4c", 0.4294, 0.25, 0.1117]], "relaxed_in": "r²SCAN", "starting_structure": "a calculated one from the Materials Project"}, "ground_state": {"method": "r²SCAN", "program": "dft", "energy_above_hull_meV_per_atom": 36, "magnetic_order": "none"}, "notes_on_the_results": {"notes": ["The Born charges, as means over directions and each element's atoms, are 1.91 for Mg, 4.83 for Ti and −3.37 for N. A line's dipole needn't follow from the mean Born charges, since their principal values run from −5.24 to −1.55 for N.", "The remaining notes are on the crystal's structure and ground state.", "The crystal lies 36 meV per atom above another structure of this formula, one from the Materials Project in space group R-3m.", "At its size, the gap in r²SCAN is typically 20 to 40% too narrow, by our tests, and can be under half the real one."]}, "run_times": {"this_property": ["r²SCAN DFPT Γ-point phonons, permittivity and Born charges with their ground state (16 atoms, 120 k-points, 616-point k-mesh for the density and further k-points of its own for the field's response): 1.9 min on 16 vCPUs (AMD EPYC).", "r²SCAN DFPT Γ-point phonons with their ground state (16 atoms, 480 k-points): 80 s on 16 vCPUs (AMD EPYC).", "Together these used 51 vCPU-minutes."]}}